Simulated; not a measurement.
{"formula": "Nb2VGe6", "space_group": "C222", "property": "magnetic moments under pressure", "method": {"name": "r²SCAN, from cells of slightly less and more volume with the shape and atoms relaxed, at 0 K", "program": "dft", "known_error": "In our tests of r²SCAN on three strongly magnetic metals, the net moment's fall with pressure was within 12% of the measured one in two of them, but three times too small in YFe₂, and in 29 crystals whose d ln m/d ln V was 1 or more, another meta-GGA found no magnetic order in half, and typically differed by a factor of two in the rest."}, "notes": ["The remaining notes are on the crystal's structure and ground state.", "r²SCAN can give a metal moments that are too large, or that the real one lacks, and can choose the wrong order."], "values": {"log_moment_slope_with_log_volume": 6.78, "hydrostatic_bulk_modulus_GPa": 142}, "structure": {"cell": {"a": 4.9, "b": 8.571, "c": 6.714}, "sites": [["Nb", "4k", 0.25, 0.25, 0.665], ["V", "2a", 0, 0, 0], ["Ge", "4g", 0, 0.3371, 0], ["Ge", "8l", 0.2505, 0.0802, 0.3282]], "relaxed_in": "r²SCAN", "starting_structure": "a calculated one from the Alexandria database"}, "ground_state": {"method": "r²SCAN", "program": "dft", "energy_above_hull_meV_per_atom": 43, "magnetic_order": "antiferromagnetic"}, "notes_on_the_results": {"notes": ["With 2% less and more volume (steps of 0.02 in ln V), and the shape and atoms relaxed, in the same magnetic order, the pressure changes by +2.99 and −2.70 GPa, which is a bulk modulus of 142 GPa. Each 1% of volume changes a by 0.35%, b by 0.39% and c by 0.26%.", "The integral of the spin density's size, which is 0.16 μB per atom, changes by −13.67% when squeezed and by +13.45% when stretched, so d ln m/d ln V is 6.78."]}, "run_times": {"this_property": ["r²SCAN relaxation in a fixed cell, 6 runs (18 atoms, 300 k-points, spin-polarised): from 77 s (1 step) to 3.6 min (4 steps) on 16 vCPUs (Intel Xeon), summing to 14 min."]}}